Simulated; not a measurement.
{"formula": "K2S3", "space_group": "Cmc2_1", "property": "spontaneous polarisation and its reversal", "method": {"name": "r²SCAN+rVV10, by the Berry phase along a path from a relaxed non-polar structure, at 0 K", "program": "The DFT code, with our own scripts for that structure, the path, the branch and the barrier", "known_error": "In our tests on 22 ferroelectric phases, the polarisation at 0 K was typically 28% from the one measured at finite temperature and usually too high, by half or more in all five with barriers under 5 meV per atom. At worst it was 6.6 times the measured one in SrBi₂Ta₂O₉ and 3.5 times in Sn₂P₂S₆, or 1.9 and 2.3 times other published values, which we took up only after seeing those misses. No measurement tests the barrier or the field."}, "notes": ["The polarisation by this route is the change from the reference, a non-polar structure halfway to the reversed crystal, on the one branch that the Berry phase follows over 9 points of a path from there to the crystal, which are interpolated and not relaxed. It is the charge that this route carries, and one that moves other atoms, or turns whole molecules, can give another size or the opposite sign.", "The reference was relaxed with its symmetry held, and is given with its own axes, origin and order of sites.", "The reference is the top of the path. Another route could be easier.", "Of six far references that were found, DFT was given only the one that a learned potential, PET-OMat, chose after relaxing each itself. No value here is the potential's.", "References were sought only in the crystal's primitive cell. An antipolar order that needs a larger cell wasn't tried, and could lie far lower, even below the crystal.", "The remaining notes are on the crystal's structure and ground state.", "The gap in r²SCAN+rVV10 is typically 20 to 30% too narrow, by our tests."], "caution": "Some of these results are doubtful; see the notes after them.", "structure": {"cell": {"a": 7.263, "b": 9.904, "c": 7.325}, "sites": [["K", "4a", 0, 0.077, 0], ["K", "4a", 0, 0.395, 0.2266], ["S", "4a", 0, 0.2956, 0.6811], ["S", "8b", 0.2298, 0.341, 0.8424]], "relaxed_in": "r²SCAN+rVV10", "starting_structure": "a measured one from the Crystallography Open Database"}, "values": {"spontaneous_polarisation_μC_per_cm2": null, "switching_barrier_upper_bound_meV_per_atom": 229, "polar_well_depth_upper_bound_meV_per_atom": 109, "ideal_switching_field_upper_bound_MV_per_cm": null, "polarisation_by_this_route_μC_per_cm2": 50.6, "its_components_along_the_axes_μC_per_cm2": {"c": 50.6}, "quanta_between_branches_μC_per_cm2": {"c": 44.5}, "shifts_along_the_polarisation_Å": {"K1": -0.13, "K2": 0.01, "S1": 0.43, "S2": -0.22}, "reference_band_gap_eV": 0.15, "reference_energy_above_the_crystal_meV_per_atom": 229, "reference_structure": {"space_group": "Cmce", "cell": {"a": 6.955, "b": 9.925, "c": 6.736}, "sites": [["K", "8f", 0, 0.174, 0.3961], ["S", "4a", 0, 0, 0], ["S", "8e", 0.25, 0.4303, 0.25]]}}, "ground_state": {"method": "r²SCAN+rVV10", "program": "dft", "energy_above_hull_meV_per_atom": 0, "magnetic_order": "none"}, "notes_on_the_results": {"notes": ["The polarisation is given as this route's and not as the crystal's, since another route gives a different one, and might be the easier if the paths were relaxed.", "The shifts of the crystal's sites run from the reference to the crystal, and are measured from the mean of the S atoms. The largest shift in any direction is 0.63 Å, of S.", "No switching field is given, since the polarisation, as interpolated over 8 even steps, grows only slowly along part of the path, or falls there.", "The path has a gap at every point that was calculated.", "The search went on to far references, which take a large shear, or a shift of over 1.2 Å for some atom or 0.56 Å as a root mean square. Their paths' values are printed only for comparison, since a real crystal may well not switch by so long a route.", "A far one, in space group Cmcm, lies 109 meV per atom above the crystal, which is lower than any near one, and so sets the depth of the polar well. Its unrelaxed path's barrier is 109 meV per atom, and it carries 16.2 μC/cm².", "The remaining notes are on the crystal's structure and ground state.", "Learned potentials relaxed some other structures of this formula and put them higher, and DFT didn't calculate them, so one may still be lower."]}, "run_times": {"this_property": ["r²SCAN+rVV10 relaxation, 2 runs (10 atoms, 48 k-points): 12 s (7 steps) and 15 s (10 steps) on 4 vCPUs (AMD EPYC).", "r²SCAN+rVV10 relaxation, 2 runs (10 atoms): 5 s (60 k-points, 2 steps) and 7 s (72 k-points, 3 steps) on 16 vCPUs (AMD EPYC).", "r²SCAN+rVV10 single point, 2 runs (10 atoms): 14 s (180 k-points) and 16 s (128 k-points) on 4 vCPUs (AMD EPYC).", "r²SCAN+rVV10 single point with band energies, 2 runs (10 atoms): 7 s (72 k-points, bands at 102 k-points) and 8 s (5×5×5 k-mesh, bands at 106 k-points) on 16 vCPUs (AMD EPYC).", "r²SCAN+rVV10 single point with band energies, 5 runs (10 atoms): from 9 s (72 k-points, bands at 11 k-points) to 13 s (72 k-points, bands at 20 k-points) on 4 vCPUs (AMD EPYC), summing to 56 s.", "r²SCAN+rVV10 single point with Berry-phase polarisation, 4 runs (10 atoms, 294 k-points): 15 to 26 s each on 4 vCPUs (AMD EPYC), summing to 83 s.", "r²SCAN+rVV10 single point with Berry-phase polarisation, 15 runs (10 atoms, 294 k-points): 8 to 11 s each on 16 vCPUs (AMD EPYC), summing to 2.4 min.", "The learned potential PET-OMat, screening of polarisation-switching paths (10 atoms, 6 paths): 16 s on 4 vCPUs (Intel Xeon).", "Together these used 59 vCPU-minutes."]}}